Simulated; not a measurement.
{"formula": "LiAgPdF6", "space_group": "P-31c", "property": "Bader charges", "method": {"name": "r²SCAN, with Bader's analysis of the density", "program": "our DFT code", "known_error": "In our tests on over 100 crystals, our DFT code's and VASP's mean charges of an element differed by 0.01 e in the median, and by about 0.3 e at most, in perchlorates, where our DFT code's match a calculation with all the electrons."}, "notes": ["A Bader charge is not an oxidation state: in a salt it's usually smaller, and in an alloy it also counts how the atoms share the space.", "Our own script averages the atoms' charges, and gives any maximum of the density on a bond between two like atoms of a non-metal or metalloid to those atoms.", "The remaining notes are on the crystal's structure and ground state.", "r²SCAN puts Cu's and Ag's filled d levels too high, so such a compound's gap is typically 1 to 2 eV too narrow, and can close."], "structure": {"cell": {"a": 5.16, "c": 10.209}, "sites": [["Li", "2c", "1/3", "2/3", 0.25], ["Ag", "2b", 0, 0, 0], ["Pd", "2d", "2/3", "1/3", 0.25], ["F", "12i", 0.0141, 0.3623, 0.6444]], "relaxed_in": "r²SCAN", "starting_structure": "a calculated one from the Alexandria database"}, "values": {"mean_charges_e": {"Li": 0.92, "Ag": 0.99, "Pd": 1.81, "F": -0.62}, "mean_basin_volumes_Å3": {"Li": 3.0, "Ag": 18.2, "Pd": 10.7, "F": 14.2}}, "ground_state": {"method": "r²SCAN", "program": "our DFT code", "energy_above_hull_meV_per_atom": 1, "magnetic_order": "none"}, "run_times": {"this_property": ["Our DFT code, r²SCAN single point with Bader charges (18 atoms, 196 k-points): 27 s on 4 vCPUs (Intel Xeon)."]}}